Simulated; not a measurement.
{"formula": "Y3Fe5O12", "space_group": "Ia-3d", "property": "electronic permittivity and Born charges", "method": {"name": "HSE06 perturbation theory, with the ions held, on the structure from r²SCAN+U (U = 2.5 eV on Fe), in its magnetic order", "program": "dft", "known_error": "In our tests of HSE06 on 15 magnetic insulators, beside four in which it gave no value or didn't finish, the electronic permittivity was typically 6% from the measured one, and no crystal's mean error was much over 10%, except in two compounds of Eu, whose values were 20 and 51% too high."}, "notes": ["The indices and the reflectance, at normal incidence, hold well below the gap and above the vibrations, and the polarisability is by Clausius and Mossotti's relation.", "Tensors have x along a and y in the plane of a and b, and a Born tensor is that of the atom at its site's listed position, with a row for each direction of the field. An element's sites are numbered in the structure's order.", "The structure's stability wasn't tested in HSE06.", "The remaining notes are on the crystal's structure and ground state.", "In our tests on oxides, the gap in r²SCAN with a U missed measured ones by 0.5 eV on average, and was about as often too wide as too narrow.", "r²SCAN+U can choose the wrong magnetic order, or give one to a crystal that really has none."], "structure": {"cell": {"a": 12.393}, "sites": [["Y", "24c", 0.125, 0, 0.25], ["Fe", "16a", 0, 0, 0], ["Fe", "24d", 0.375, 0, 0.25], ["O", "96h", 0.0268, 0.0569, 0.6507]], "relaxed_in": "r²SCAN+U (U = 2.5 eV on Fe)", "starting_structure": "a measured one from the Crystallography Open Database"}, "values": {"electronic_permittivity": 4.6, "refractive_index": 2.15, "principal_refractive_indices": [2.145, 2.145, 2.145], "birefringence": 0.0, "reflectance_below_the_gap": 0.133, "electronic_polarisability_Å3_per_formula_unit": 31.0, "electronic_permittivity_tensor": [[4.6, 0, 0], [0, 4.6, 0], [0, 0, 4.6]], "born_charges_e": [{"site": "Y", "mean": 3.86, "tensor": [[4.03, 0, 0], [0, 3.78, 0.17], [0, 0.17, 3.78]]}, {"site": "Fe1", "mean": 4.04, "tensor": [[4.04, -0.13, 0.18], [0.18, 4.04, -0.13], [-0.13, 0.18, 4.04]]}, {"site": "Fe2", "mean": 2.93, "tensor": [[3.55, 0, 0], [0, 2.61, -0.2], [0, 0.2, 2.61]]}, {"site": "O", "mean": -2.37, "tensor": [[-2.25, 0.13, -0.48], [0.18, -2.03, 0.15], [-0.49, 0.16, -2.83]]}]}, "measured": ["The measured refractive index is 2.168, for light of 3.0 μm, by minimum deviation, on a single crystal (Johnson and Walton, British Journal of Applied Physics, 1965).", "An index that is measured with visible or near-infrared light lies above its long-wavelength limit, and the more so the nearer the light is to the gap.", "Measured: electronic permittivity 4.84 (garnet).", "Measured: electronic permittivity 5 (garnet, approximate value).", "Measured: refractive index 2.19 (garnet, single crystal, at 1550 nm).", "Measured: refractive index 2.22 (single crystal, at 1153 nm)."], "ground_state": {"method": "r²SCAN+U", "program": "dft", "energy_above_hull_meV_per_atom": 0, "magnetic_order": "ferrimagnetic"}, "run_times": {"this_property": ["HSE06 single point (80 atoms, 2×2×2 k-mesh, spin-polarised): 4.5 min on 16 vCPUs (Intel Xeon).", "HSE06 DFPT permittivity and Born charges with their ground state (80 atoms, 2×2×2 k-mesh, further k-points of its own for the field's response, spin-polarised): 30 min on 32 vCPUs (Intel Xeon).", "Together these used 17 vCPU-hours."]}}